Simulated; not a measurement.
{"formula": "Ca2RuP4", "space_group": "P2_1/c", "property": "band gap under pressure", "method": {"name": "r²SCAN, from cells of slightly less and more volume with the shape and atoms relaxed, at 0 K", "program": "dft", "known_error": "In our tests of r²SCAN on nine mostly stiff crystals without moments, the gap's dE/d ln V was on average 1.0 eV from the measured one and its dE/dP 7 meV per GPa, though a soft crystal's error per GPa can be many times that."}, "caution": "The crystal's structure or ground state is in some doubt; see the notes after the results.", "values": {"gap_slope_with_pressure_meV_per_GPa": -24.5, "gap_slope_with_log_volume_eV": 2.18, "least_direct_gap_slope_with_log_volume_eV": 1.55, "hydrostatic_bulk_modulus_GPa": 88.9}, "structure": {"cell": {"a": 7.577, "b": 5.975, "c": 5.977, "beta": 91.72}, "sites": [["Ca", "4e", 0.3266, 0.0057, 0.7306], ["Ru", "2a", 0, 0, 0], ["P", "4e", 0.0394, 0.634, 0.8693], ["P", "4e", 0.2868, 0.5049, 0.7314]], "relaxed_in": "r²SCAN", "starting_structure": "a calculated one from the Alexandria database"}, "ground_state": {"method": "r²SCAN", "program": "dft", "energy_above_hull_meV_per_atom": 67, "band_gap_eV": 0.34, "magnetic_order": "none"}, "notes_on_the_results": {"notes": ["With 1% less and more volume (steps of 0.01 in ln V), and the shape and atoms relaxed, the pressure changes by +0.91 and −0.87 GPa, which is a bulk modulus of 88.9 GPa. Each 1% of volume changes a by 0.43%, b by 0.29% and c by 0.28%, and the angles too.", "The r²SCAN gap changes by −22 meV when squeezed and by +21 meV when stretched, so dE/d ln V is 2.18 eV and dE/dP is −24.5 meV per GPa.", "The least direct gap changes by −16 meV when squeezed and by +15 meV when stretched, so its dE/d ln V is 1.55 eV and its dE/dP is −17.5 meV per GPa.", "The remaining notes are on the crystal's structure and ground state.", "In r²SCAN, a gap as narrow as this crystal's is often half the real one, or less."]}, "run_times": {"this_property": ["r²SCAN relaxation in a fixed cell, 7 runs (14 atoms, 150 k-points): from 7 s (1 step) to 35 s (6 steps) on 16 vCPUs, summing to 2.4 min.", "r²SCAN single point with band energies, 3 runs (14 atoms, 96 k-points, bands at 61 k-points): 9 to 14 s each on 16 vCPUs (Intel Xeon), summing to 35 s.", "Together these used 47 vCPU-minutes."]}}